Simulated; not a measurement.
{"formula": "Sc4AsTe3", "space_group": "I4/mmm", "property": "electric field gradients and quadrupole couplings", "method": {"name": "r²SCAN", "program": "dft", "known_error": "In our tests on 74 crystals, 83 quadrupole couplings of various elements lay typically 10% from the measured ones, and within 25% four times in five, though small ones can be far off."}, "notes": ["The gradients are for atoms at rest. Vzz is the tensor's principal value of largest size. A coupling is the size of eQVzz/h, for the isotope's tabulated quadrupole moment Q (Stone, IAEA, INDC(NDS)-0833, 2021). A site's number counts its element's sites in the structure's order.", "Spin–orbit coupling is left out, which can move the gradients at and beside Te. In our tests it moved some heavy elements' by next to nothing, and Bi's in Bi₂Se₃ by over half."], "caution": "The crystal's structure or ground state is in some doubt; see the notes after the results.", "values": {"sites": {"Sc1": {"Vzz_1e21_V_per_m2": -1.4, "asymmetry": 0.01, "isotope": "45Sc", "quadrupole_coupling_size_MHz": 7.43, "highest_NQR_line_MHz": 1.59}, "Sc2": {"Vzz_1e21_V_per_m2": -0.86, "asymmetry": 0.0, "isotope": "45Sc", "quadrupole_coupling_size_MHz": 4.57, "highest_NQR_line_MHz": 0.978}, "As": {"Vzz_1e21_V_per_m2": -8.97, "asymmetry": 0.0, "Vzz_axis": "along c (towards a neighbouring Sc)", "isotope": "75As", "quadrupole_coupling_size_MHz": 67.4, "highest_NQR_line_MHz": 33.7}, "Te1": {"Vzz_1e21_V_per_m2": 7.5, "asymmetry": 0.0}, "Te2": {"Vzz_1e21_V_per_m2": 1.05, "asymmetry": 0.0}}}, "structure": {"cell": {"a": 5.769, "c": 11.734}, "sites": [["Sc", "4c", 0, 0.5, 0], ["Sc", "4e", 0, 0, 0.222], ["As", "2a", 0, 0, 0], ["Te", "2b", 0, 0, 0.5], ["Te", "4d", 0, 0.5, 0.25]], "relaxed_in": "r²SCAN", "starting_structure": "a calculated one from the Alexandria database"}, "ground_state": {"method": "r²SCAN", "program": "dft", "energy_above_hull_meV_per_atom": 87, "magnetic_order": "none"}, "notes_on_the_results": {"notes": ["By Löwdin's projections, As's p orbital along the axis of Vzz holds 1.42 electrons, and the two across it 1.39 each on average. These counts move charge from anions to cations, so they compare only between sites with like neighbours, and to about 0.03 electron. In our tests an imbalance of under 0.2 electron followed the gradient poorly.", "At Sc1, Sc2, Te1 and Te2, a coarser mesh of k-points may change the gradient by up to a quarter, or by 0.04 × 10²¹ V/m² where it is small.", "The remaining notes are on the crystal's structure and ground state.", "Another structure of this formula, one from Alexandria in space group Cmmm, lies 37 meV per atom below the crystal."]}, "run_times": {"this_property": ["r²SCAN single point with electric field gradients (8 atoms, 2,025 k-points): 12 s on 16 vCPUs (AMD EPYC).", "r²SCAN single point with electric field gradients (8 atoms, 972 k-points): 16 s on 4 vCPUs (AMD EPYC).", "r²SCAN single point (8 atoms, 432 k-points): 21 s on 4 vCPUs (AMD EPYC).", "Together these used 5.7 vCPU-minutes."]}}